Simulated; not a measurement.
{"formula": "Fe3Ni2", "space_group": "R-3m", "property": "magnetic ground state among collinear orders", "method": {"name": "r²SCAN", "program": "dft", "known_error": "On metals of V to Ni other than oxides and halides in our tests, it told rightly whether a magnet has a net moment or is an antiferromagnet in 82 of 96, made strong magnets' net moments 14% too large on average, and gave moments to 13 of 22 that have no magnetic order. Its competing phases and elements may have used any of our builds. Put on one zero, their energies agreed within 0.13 meV per atom in nine of ten, but about one magnetic run in fifty ended in another state."}, "notes": ["The moments are spins alone, and a site's is that within a sphere whose radius is about 0.4 of its atom's shortest bond.", "A label such as Fe1 counts that element's sites, in the structure's order.", "Moments that are too large can reverse the polarisation's sign, as they do in iron.", "r²SCAN puts the magnetic metals Cr, Fe and Co too low in energy beside many of their compounds, so one that has been made can seem unstable, most of all where that element is among its competing phases.", "In our tests r²SCAN made most magnetic metals' net moments too large, a few by over half. A weak moment can be several times too large, and even a large one may not be real."], "caution": "Some of these results are doubtful; see the notes after them.", "structure": {"cell": {"a": 2.53, "c": 30.892}, "sites": [["Fe", "3a", 0, 0, 0], ["Fe", "6c", 0, 0, 0.2013], ["Ni", "6c", 0, 0, 0.3995]], "relaxed_in": "r²SCAN", "starting_structure": "a calculated one from the Alexandria database"}, "values": {"magnetic_order": "ferromagnetic", "kind_of_order_is_decided_in_this_method": true, "net_moment_μB_per_formula_unit": 9.92, "magnetisation_T": 2.03, "site_moments_μB": {"Fe1": 2.94, "Fe2": 2.91, "Ni": 0.81}, "spin_polarisation_at_fermi_level_percent": -73, "list_of_orders": [{"order": "parallel spins", "energy_meV_per_magnetic_atom": 0}, {"order": "spins opposed in none of the Fe1–Fe1 pairs at 2.53 Å, none of the Fe2–Fe2 pairs at 2.59 Å and all of the Fe1–Fe2 pairs at 4.33 Å", "energy_meV_per_magnetic_atom": 68}, {"order": "spins opposed in none of the Fe1–Fe1 pairs at 2.53 Å, all of the Fe2–Fe2 pairs at 2.59 Å and none of the Fe1–Fe2 pairs at 4.33 Å", "energy_meV_per_magnetic_atom": 75}]}, "measured": ["Measured on Fe0.6Ni0.4 (alloy, Fm-3m): ordered moment 0.83 μB (polycrystal, for Ni, 298 K, disordered, neutron scattering).", "Measured on Fe0.6Ni0.4 (alloy, L1_0, P4/mmm): saturation magnetisation 1.847 T (film).", "Measured on Fe0.6Ni0.4 (alloy, Fm-3m): saturation moment per atom 1.78 μB (magnetisation)."], "ground_state": {"method": "r²SCAN", "program": "dft", "energy_above_hull_meV_per_atom": 105}, "notes_on_the_results": {"notes": ["By their coarse meshes of k-points, the list's energies can be several meV off.", "The polarisation is averaged over about 0.1 eV, and is negative since it favours the minority spin.", "Another structure of this formula, one from the Materials Project in space group P4/mmm, lies 87 meV per atom below the crystal.", "This is the lowest state found from 13 collinear starts. The list's distances and energies, per Fe or Ni atom, are from rougher runs with fewer k-points, on the structure relaxed from parallel spins. With the two compared states relaxed and with the full k-points, the best other state lies 67 meV per Fe or Ni atom higher. The list leaves out further states, from +104 up."]}}